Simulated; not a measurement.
{"material": "amorphous SiO₂/largely crystalline HfO₂ with an oxide layer of 75% Lu and 25% La", "family": "dipole layers between amorphous silica and largely crystalline hafnia", "design": {"dopant": "La", "codopant": "Lu", "share": 75}, "added_cations_1e14_per_cm2": {"La": 1.81, "Lu": 5.44}, "method": "Learned potentials made this structure. NEP89 quenched the two films, and PET-MAD relaxed them, and then, with every mass set to 25 u, melted the middle of the stack at 5000 K, held it at 3200 K for 4.5 ps, cooled it to 1400 K in 9 ps and then to 100 K, and relaxed it. r²SCAN at 500 eV (PAW, Γ point, dipole correction) then relaxed it for up to 12 steps, towards 0.12 eV/Å. Atoms tagged 0 stayed where the potentials put them, and those tagged 2 moved as one body. The undoped stacks' and crystalline oxides' values were calculated beforehand in the DFT code, with the same PAW files. A threshold shift is the vacuum step of a blank, which is the same stack with a layer of HfO₂, less this stack's.", "check_against_measurements": "This method missed its check: for six elements, differences between mean shifts were 0.32 V off, where 0.25 was allowed and predicting no change gives 0.44. That supports a large change's direction, and not its size. The other quantities are unchecked. No measured shift was compared for Lu.", "limits": "There is no silicon channel, gate metal or fixed charge, and the layer was put at the interface by hand. The potentials have no explicit long-range electrostatics. PET-MAD's energies favour large dipoles more than r²SCAN's do, so it probably exaggerates differences between layers. The slab's free faces can set its gap. The melt's height is fixed by an assumed volume for each oxide, which the added thickness mostly repeats.", "note": "This is one small glass. Its step scatters from glass to glass by 0.6 to 1.2 V, depending on the layer, so only the mean of many is a prediction. A state's shares are as the DFT code divides it among the atoms, and another division would give other shares.", "zero_of_the_shifts": "The blank only adds HfO₂ to HfO₂, which should shift nothing, yet its vacuum step lies 0.26 ± 0.05 V from that of the stack with no layer, for an unknown cause. So the zero of these shifts is unsure by about that much, and those from the blank were mostly more negative than the measured ones.", "threshold_shift_of_all_cells_V": {"mean": -0.294, "standard_error": 0.073, "cells": 128, "mean_from_the_stack_with_no_layer": -0.029}, "r2SCAN": {"vacuum_step_hafnia_less_silica_eV": -0.926, "slab_gap_eV": 4.404, "highest_filled_state_shares": {"Si": 0.01, "O": 0.91, "Hf": 0.02, "La": 0.01, "Lu": 0.06}, "lowest_empty_state_shares": {"Si": 0.0, "O": 0.4, "Hf": 0.6, "La": 0.0, "Lu": 0.0}, "threshold_shift_V": -0.035, "largest_force_left_eV_per_angstrom": 0.104, "dopants": {"La": {"effective_coordination_number": 5.98, "oxygen_bond_angstrom": 2.479, "share_of_its_oxygens_on_Si": 0.42, "share_of_its_oxygens_on_Hf": 0.5}, "Lu": {"effective_coordination_number": 5.2, "oxygen_bond_angstrom": 2.187, "share_of_its_oxygens_on_Si": 0.44, "share_of_its_oxygens_on_Hf": 0.48}}, "Si_O_Si_bridges": 43, "oxygens_on_one_Si": 10, "O_O_bonds": 0}, "structure_from_the_learned_potentials": {"cell_angstrom": [10.5, 10.5, 29.0], "elements": "Si O Si O O Si Si O Si O O O O Si O Si O O O O Si O Si O O Si Si Si O O O O Si O O Si O O O Si O O O Si O Si O O O O O O O Si Si O O O O O O O Si Si Si O Si O O Si O O Hf Hf Hf Hf Hf O O O Hf Hf O Hf Hf O O O O O O Hf O O O O O O Hf Hf O Hf O O O O O O Hf O O O Hf O Hf O Hf Hf O O O O O Hf O Hf O O O O O Hf Hf O Hf Hf O O O O O O O O O O O La O O La Lu Lu Lu O O Lu O Lu Lu O O O O", "tags": "11110010100100000000010111100001010100101010001010110011000111111111001122212222211122112112121211111212111212122212112122121212122112212111212211111111111111111111", "positions_angstrom": [[7.948, 5.188, 8.725], [5.293, 3.853, 11.284], [0.254, 1.08, 11.747], [9.159, 6.061, 18.025], [0.617, 8.298, 5.725], [5.634, 7.336, 8.405], [6.186, 4.303, 12.601], [6.863, 6.361, 8.855], [10.004, 7.743, 11.006], [8.092, 10.269, 7.801], [0.619, 5.64, 5.86], [4.795, 7.75, 9.716], [3.835, 1.949, 5.234], [0.667, 4.243, 6.69], [4.625, 6.351, 7.579], [8.202, 0.136, 6.206], [4.425, 3.103, 7.476], [7.179, 9.641, 5.394], [0.771, 4.534, 8.289], [8.822, 2.155, 8.435], [4.677, 1.736, 8.314], [8.435, 4.472, 10.146], [8.435, 2.931, 7.068], [2.63, 9.31, 9.826], [8.443, 8.246, 11.264], [1.767, 7.456, 12.849], [4.459, 2.443, 11.264], [1.352, 7.004, 6.32], [7.817, 1.752, 6.083], [5.42, 7.312, 5.233], [9.778, 3.491, 6.368], [0.007, 8.846, 9.973], [3.579, 0.453, 5.877], [7.642, 3.427, 12.414], [2.006, 3.444, 6.258], [3.607, 8.291, 10.674], [9.753, 10.49, 5.726], [1.272, 7.04, 7.954], [2.644, 7.211, 11.456], [5.799, 8.831, 5.799], [4.438, 8.989, 11.874], [2.869, 7.014, 5.772], [1.297, 0.8, 12.938], [7.788, 0.97, 8.849], [6.238, 1.427, 8.638], [0.658, 9.84, 6.222], [9.217, 5.998, 8.088], [2.009, 0.063, 5.668], [10.471, 6.357, 10.27], [0.725, 9.852, 7.831], [7.91, 0.322, 10.311], [7.145, 9.897, 12.759], [3.978, 0.544, 7.455], [3.627, 3.347, 6.08], [0.382, 4.824, 13.79], [0.893, 0.711, 10.262], [5.976, 8.555, 7.392], [4.214, 4.76, 5.481], [7.401, 4.099, 7.591], [10.067, 5.069, 15.188], [0.205, 7.789, 12.442], [3.979, 2.009, 9.754], [9.01, 3.818, 11.571], [0.221, 6.02, 8.707], [8.238, 9.884, 11.59], [6.309, 5.878, 12.727], [1.126, 9.841, 9.413], [1.049, 3.385, 14.072], [4.566, 9.791, 5.316], [4.319, 6.324, 5.976], [9.953, 2.498, 11.466], [1.548, 6.012, 13.626], [6.889, 4.474, 22.235], [9.477, 2.721, 23.334], [4.226, 9.723, 23.327], [2.694, 4.484, 18.328], [9.479, 9.72, 23.331], [8.33, 0.974, 23.759], [5.48, 6.222, 21.751], [2.759, 6.223, 21.946], [1.643, 4.474, 22.238], [5.193, 6.3, 19.594], [1.358, 4.493, 20.066], [10.404, 2.674, 19.641], [9.476, 6.22, 23.333], [5.52, 4.477, 23.71], [6.675, 8.009, 20.028], [3.766, 6.276, 18.062], [0.27, 7.976, 23.7], [1.327, 1.01, 20.11], [6.57, 0.972, 20.129], [1.643, 7.974, 22.23], [2.086, 1.286, 16.153], [8.329, 4.474, 23.762], [2.238, 4.275, 16.368], [0.27, 4.469, 23.708], [9.307, 4.423, 19.964], [9.686, 1.099, 16.157], [2.615, 7.994, 18.247], [2.641, 1.039, 18.259], [3.944, 9.778, 17.737], [6.892, 7.969, 22.232], [6.938, 0.966, 15.776], [2.756, 2.726, 21.95], [9.36, 0.838, 19.152], [3.881, 2.711, 17.98], [9.224, 3.106, 17.748], [0.232, 2.716, 21.752], [5.288, 2.648, 19.584], [8.01, 6.22, 21.94], [4.156, 8.108, 19.721], [5.477, 2.732, 21.75], [6.893, 0.974, 22.232], [2.756, 9.724, 21.938], [0.082, 9.776, 19.677], [5.519, 0.975, 23.699], [8.11, 1.254, 17.386], [5.413, 9.784, 19.584], [8.33, 7.967, 23.759], [1.393, 7.974, 20.036], [8.005, 2.725, 21.945], [3.08, 7.977, 23.757], [1.32, 9.858, 18.127], [4.227, 2.725, 23.336], [9.369, 8.11, 19.573], [1.64, 0.973, 22.232], [9.222, 8.368, 16.685], [3.079, 0.972, 23.758], [6.643, 4.468, 20.119], [0.228, 9.725, 21.746], [5.52, 7.974, 23.703], [7.928, 7.894, 18.17], [7.844, 4.496, 18.527], [3.079, 4.477, 23.767], [4.228, 6.224, 23.336], [10.474, 6.175, 19.7], [5.479, 9.719, 21.743], [1.246, 6.201, 18.167], [6.828, 9.719, 17.925], [4.194, 4.466, 19.782], [0.235, 6.219, 21.753], [1.283, 2.71, 18.227], [0.27, 0.969, 23.706], [8.002, 9.721, 21.95], [5.328, 1.207, 11.862], [3.225, 2.448, 12.303], [2.29, 8.745, 13.649], [3.337, 3.03, 14.719], [9.583, 0.018, 12.198], [6.65, 6.213, 18.107], [0.801, 9.958, 15.451], [5.385, 9.962, 16.08], [0.404, 2.966, 16.2], [6.465, 1.412, 13.674], [4.087, 0.91, 19.732], [9.866, 4.858, 12.494], [6.062, 7.974, 12.994], [4.522, 0.739, 14.475], [3.383, 0.197, 12.774], [0.071, 6.707, 16.438], [5.723, 8.367, 14.909], [5.614, 3.46, 13.887], [1.745, 8.024, 16.373], [6.747, 2.77, 18.087]]}, "structure_after_r2SCAN": {"cell_angstrom": [10.5, 10.5, 29.0], "elements": "Si O Si O O Si Si O Si O O O O Si O Si O O O O Si O Si O O Si Si Si O O O O Si O O Si O O O Si O O O Si O Si O O O O O O O Si Si O O O O O O O Si Si Si O Si O O Si O O Hf Hf Hf Hf Hf O O O Hf Hf O Hf Hf O O O O O O Hf O O O O O O Hf Hf O Hf O O O O O O Hf O O O Hf O Hf O Hf Hf O O O O O Hf O Hf O O O O O Hf Hf O Hf Hf O O O O O O O O O O O La O O La Lu Lu Lu O O Lu O Lu Lu O O O O", "tags": "11110010100100000000010111100001010100101010001010110011000111111111001122212222211122112112121211111212111212122212112122121212122112212111212211111111111111111111", "positions_angstrom": [[7.954, 5.218, 8.662], [5.324, 3.976, 11.096], [0.257, 1.185, 11.672], [9.096, 6.367, 17.624], [0.617, 8.298, 5.725], [5.634, 7.336, 8.405], [6.188, 4.449, 12.424], [6.863, 6.361, 8.855], [9.964, 7.808, 10.962], [8.092, 10.269, 7.801], [0.619, 5.64, 5.86], [4.788, 7.784, 9.685], [3.835, 1.949, 5.234], [0.667, 4.243, 6.69], [4.625, 6.351, 7.579], [8.202, 0.136, 6.206], [4.425, 3.103, 7.476], [7.179, 9.641, 5.394], [0.771, 4.534, 8.289], [8.822, 2.155, 8.435], [4.677, 1.736, 8.314], [8.451, 4.504, 10.051], [8.435, 2.931, 7.068], [2.637, 9.404, 9.813], [8.416, 8.332, 11.257], [1.762, 7.585, 12.729], [4.457, 2.584, 11.147], [1.352, 7.004, 6.32], [7.817, 1.752, 6.083], [5.42, 7.312, 5.233], [9.778, 3.491, 6.368], [-0.003, 8.938, 9.982], [3.579, 0.453, 5.877], [7.636, 3.536, 12.314], [2.006, 3.444, 6.258], [3.617, 8.361, 10.626], [9.753, 10.49, 5.726], [1.272, 7.04, 7.954], [2.635, 7.271, 11.355], [5.799, 8.831, 5.799], [4.477, 9.074, 11.793], [2.869, 7.014, 5.772], [1.318, 0.957, 12.846], [7.788, 0.97, 8.849], [6.238, 1.427, 8.638], [0.658, 9.84, 6.222], [9.218, 6.017, 8.006], [2.009, 0.063, 5.668], [10.419, 6.441, 10.208], [0.725, 9.852, 7.831], [7.942, 0.377, 10.316], [7.163, 10.04, 12.746], [3.978, 0.544, 7.455], [3.627, 3.347, 6.08], [0.362, 4.972, 13.58], [0.887, 0.802, 10.194], [5.976, 8.555, 7.392], [4.214, 4.76, 5.481], [7.401, 4.099, 7.591], [9.965, 5.21, 14.921], [0.171, 7.866, 12.394], [3.917, 2.048, 9.699], [9.006, 3.896, 11.467], [0.204, 6.028, 8.675], [8.271, 9.968, 11.599], [6.371, 6.016, 12.524], [1.125, 9.904, 9.399], [1.007, 3.528, 13.814], [4.566, 9.791, 5.316], [4.319, 6.324, 5.976], [9.919, 2.563, 11.392], [1.542, 6.153, 13.521], [6.801, 4.823, 21.835], [9.389, 3.07, 22.933], [4.138, 10.072, 22.926], [2.6, 4.827, 17.968], [9.391, 10.069, 22.931], [8.242, 1.323, 23.359], [5.392, 6.57, 21.35], [2.67, 6.572, 21.546], [1.555, 4.823, 21.837], [5.128, 6.634, 19.193], [1.262, 4.837, 19.685], [10.309, 3.018, 19.277], [9.388, 6.568, 22.933], [5.432, 4.825, 23.31], [6.596, 8.32, 19.632], [3.695, 6.607, 17.68], [0.182, 8.324, 23.299], [1.254, 1.332, 19.723], [6.51, 1.315, 19.7], [1.555, 8.323, 21.83], [1.987, 1.576, 15.852], [8.24, 4.823, 23.361], [2.107, 4.616, 16.033], [0.181, 4.818, 23.307], [9.212, 4.774, 19.597], [9.562, 1.363, 15.889], [2.533, 8.318, 17.879], [2.549, 1.357, 17.908], [3.876, 10.08, 17.406], [6.804, 8.317, 21.831], [6.849, 1.213, 15.536], [2.668, 3.074, 21.55], [9.28, 1.163, 18.83], [3.796, 3.034, 17.567], [9.134, 3.407, 17.436], [0.143, 3.065, 21.351], [5.196, 2.988, 19.176], [7.922, 6.568, 21.539], [4.074, 8.427, 19.36], [5.389, 3.08, 21.35], [6.805, 1.322, 21.832], [2.668, 10.073, 21.538], [0.005, 10.103, 19.294], [5.431, 1.324, 23.298], [7.991, 1.567, 17.135], [5.334, 10.099, 19.215], [8.242, 8.315, 23.359], [1.306, 8.32, 19.656], [7.917, 3.074, 21.545], [2.991, 8.326, 23.356], [1.239, 10.176, 17.744], [4.138, 3.074, 22.936], [9.293, 8.452, 19.117], [1.552, 1.322, 21.832], [9.167, 8.612, 16.216], [2.991, 1.321, 23.357], [6.557, 4.824, 19.719], [0.14, 10.074, 21.346], [5.432, 8.323, 23.302], [7.868, 8.19, 17.715], [7.764, 4.834, 18.14], [2.991, 4.826, 23.367], [4.14, 6.573, 22.935], [10.379, 6.515, 19.314], [5.391, 10.068, 21.343], [1.181, 6.539, 17.815], [6.796, 10.021, 17.591], [4.112, 4.791, 19.391], [0.147, 6.568, 21.352], [1.211, 3.039, 17.893], [0.182, 1.317, 23.305], [7.914, 10.07, 21.549], [5.337, 1.339, 11.703], [3.238, 2.626, 12.188], [2.289, 8.927, 13.409], [3.316, 3.221, 14.576], [9.63, 0.091, 12.192], [6.576, 6.54, 17.695], [0.647, 10.241, 15.118], [5.345, 10.154, 15.811], [0.289, 3.196, 15.905], [6.48, 1.627, 13.486], [4.021, 1.25, 19.351], [9.86, 5.002, 12.288], [6.109, 8.094, 12.902], [4.494, 0.902, 14.27], [3.395, 0.326, 12.592], [0.039, 6.942, 16.041], [5.742, 8.442, 14.822], [5.581, 3.658, 13.712], [1.668, 8.322, 16.013], [6.643, 3.131, 17.686]]}, "run_times": ["melt and quench of 2 cells with the learned potential PET-MAD, 64 runs (164 atoms): 2,063 to 4,478 s each on 4 vCPUs (AMD EPYC, Intel Xeon).", "r²SCAN relaxation, 128 runs (164 atoms): 134 to 1,118 s each on 16 vCPUs (AMD EPYC, Intel Xeon).", "HSE06 single point, 4 runs (164 atoms): 460 to 933 s each on 16 vCPUs (AMD EPYC, Intel Xeon)."]}